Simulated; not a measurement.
{"formula": "Li2HgGa2Br6", "space_group": "P-1", "property": "Bader charges", "method": {"name": "r²SCAN+rVV10, with Bader's analysis of the density", "program": "our DFT code", "known_error": "In our tests on over 100 crystals, our DFT code's and VASP's mean charges of an element differed by 0.01 e in the median, and by about 0.3 e at most, in perchlorates, where our DFT code's match a calculation with all the electrons."}, "notes": ["Sites are numbered by element in the order of the structure's list, and are given only where an element's atoms differ by 0.05 e or more.", "A Bader charge is not an oxidation state: in a salt it's usually smaller, and in an alloy it also counts how the atoms share the space.", "Our own script averages the atoms' charges, and gives any maximum of the density on a bond between two like atoms of a non-metal or metalloid to those atoms.", "The values leave out spin–orbit coupling.", "The remaining notes are on the crystal's structure and ground state.", "The gap of a halide in r²SCAN+rVV10 is typically 25 to 35% too narrow, by our tests."], "values": {"mean_charges_e": {"Li": 0.91, "Hg": -0.03, "Ga": 1.0, "Br": -0.63}, "charges_of_unlike_sites_e": {"Br1": -0.62, "Br2": -0.67, "Br3": -0.6}, "mean_basin_volumes_Å3": {"Li": 4.3, "Hg": 41.2, "Ga": 16.9, "Br": 40.4}}, "structure": {"cell": {"a": 6.668, "b": 6.719, "c": 8.836, "alpha": 74.7, "beta": 69.36, "gamma": 73.92}, "sites": [["Li", "2i", 0.2839, 0.1792, 0.1424], ["Hg", "1a", 0, 0, 0], ["Ga", "2i", 0.412, 0.5244, 0.6411], ["Br", "2i", 0.0279, 0.5332, 0.7342], ["Br", "2i", 0.4491, 0.7513, 0.1552], ["Br", "2i", 0.4586, 0.831, 0.6977]], "relaxed_in": "r²SCAN+rVV10", "starting_structure": "a calculated one from the Alexandria database"}, "ground_state": {"method": "r²SCAN+rVV10", "program": "our DFT code", "energy_above_hull_meV_per_atom": 113, "magnetic_order": "none"}, "notes_on_the_results": {"notes": ["The basins leave out 7% of the cell, where the density is under 0.001 electrons per bohr³."]}, "run_times": {"this_property": ["Our DFT code, r²SCAN+rVV10 single point with Bader charges (11 atoms, 120 k-points): 21 s on 16 vCPUs (Intel Xeon)."]}}